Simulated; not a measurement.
{"formula": "W", "space_group": "Im-3m", "property": "dilute substitutional solute", "of": {"solute": "Pt"}, "method": {"name": "r²SCAN supercell, relaxed in a fixed cell and corrected for its strain", "program": "dft", "known_error": "In pure non-magnetic metals, plain r²SCAN missed 22 measured heats of solution by 0.13 eV on average and up to 0.5, 32 changes of volume by 0.6 Å³ and up to 3.8, with transition metals' the worst, and 18 bindings with a vacancy by 0.07 eV and up to 0.2, and all three heats at saturation were 0.3 to 0.7 eV too high."}, "notes": ["One atom of Pt took the place of one of W in a supercell of 54 atoms that repeats every 9.5 Å, and the atoms were relaxed in the fixed cell.", "No site between the atoms was calculated. Each relaxation kept its starting symmetry, so a lower form with less would have been missed. Zero-point motion and the entropy of vibrations are left out.", "The values leave out spin–orbit coupling."], "structure": {"cell": {"a": 3.169}, "sites": [["W", "2a", 0, 0, 0]], "relaxed_in": "r²SCAN", "starting_structure": "a measured one from the Crystallography Open Database"}, "values": {"replaces": "W", "heat_of_solution_from_its_element_eV": 1.03, "heat_of_solution_at_saturation_eV": 1.55, "change_of_volume_Å3_per_solute_atom": -0.2, "strongest_binding_with_a_neighbouring_vacancy_eV": 0.82}, "ground_state": {"method": "r²SCAN", "program": "dft", "energy_above_hull_meV_per_atom": 0, "magnetic_order": "none"}, "notes_on_the_results": {"notes": ["Its heat of solution is 1.03 eV, counted from fcc Pt (space group Fm-3m). At saturation the heat is 1.55 eV, with a chemical potential, counted from the element at 0 K, of −0.52 eV for Pt, in equilibrium with solid WPt₂ from the Materials Project. The higher that is, the less dissolves.", "Relaxing moves the nearest atoms: 14 W by 0.01 Å outwards on average. By the cell's stress and the host's bulk modulus, each atom of Pt would hardly change the crystal's volume, by −0.2 Å³. The Pt has next to no moment.", "Its binding energy with a vacancy of W at 2.74 Å is 0.82 eV, so they attract. There the Pt moves 0.29 Å towards the empty site. With other neighbours it is 0.11 eV for W at 3.17 Å. Each is counted from the solute and the vacancy in cells of their own, with every cell corrected for its strain."]}, "run_times": {"this_property": ["Choice of a supercell: 3 s on 16 vCPUs (Intel Xeon).", "r²SCAN single point, 3 runs (1 atom, 24×24×24 k-mesh): 5 s each on 4 vCPUs (AMD EPYC), summing to 15 s.", "r²SCAN single point, 10 runs: from 19 s (54 atoms, 3×3×3 k-mesh, spin-polarised) to 2.7 min (53 atoms, 256 k-points) on 16 vCPUs (AMD EPYC), summing to 11 min.", "r²SCAN relaxation in a fixed cell, 8 runs (3×3×3 k-mesh): from 15 s (54 atoms, 4 steps) to 62 s (53 atoms, 6 steps) on 16 vCPUs (AMD EPYC), summing to 4.2 min.", "Together these used 4.0 vCPU-hours.", "Its runs, timed or not, include those on the perfect crystal, but not any shared ones behind its elements' energies and its competing phases."]}}